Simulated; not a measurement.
{"formula": "BaAg2SiTeS3", "space_group": "P1", "property": "spin–orbit splittings at the band edges", "method": {"name": "r²SCAN with spin–orbit coupling", "program": "dft", "known_error": "In our tests on 11 semiconductors with no atom heavier than tellurium, r²SCAN's split-off energies were typically 5% under the measured ones (in Carrier and Wei, arXiv:cond-mat/0403409), while its gaps are usually too narrow, and its spin splittings have had only one test against measurement (Sakano et al., arXiv:1205.3005)."}, "notes": ["The bands, and so the gap, were made self-consistent with spin–orbit coupling, with no atom moved.", "Coordinates of k are in the reciprocal axes of the conventional cell.", "The remaining notes are on the crystal's structure and ground state.", "r²SCAN+rVV10 puts Cu's and Ag's filled d levels too high, so such a compound's gap is typically 0.6 to 1.1 eV too narrow, and can close."], "values": {"r²SCAN_gap_without_the_coupling_eV": 1.26, "r²SCAN_gap_with_the_coupling_eV": 1.26, "valence_top_at": "zone-boundary point k = (0.5, 0.5, −0.5)", "conduction_bottom_at": "zone-boundary point k = (0.5, 0.5, −0.5)", "valence_spin_splitting_meV": 2, "valence_spin_splitting_coefficient_α_eV_Å": 0.08, "conduction_spin_splitting_meV": 0, "conduction_spin_splitting_coefficient_α_eV_Å": 0.07}, "structure": {"cell": {"a": 6.294, "b": 6.235, "c": 6.423, "alpha": 113.77, "beta": 112.93, "gamma": 98.47}, "sites": [["Ag", "1a", 0, 0, 0], ["Ag", "1a", 0.3609, 0.412, 0.0273], ["Ba", "1a", 0.6684, 0.2293, 0.5487], ["Si", "1a", 0.117, 0.6631, 0.4705], ["Te", "1a", 0.4924, 0.0067, 0.8946], ["S", "1a", 0.1164, 0.6664, 0.1397], ["S", "1a", 0.1537, 0.3329, 0.4772], ["S", "1a", 0.8033, 0.7265, 0.4958]], "relaxed_in": "r²SCAN+rVV10", "starting_structure": "a calculated one from the Open Quantum Materials Database"}, "ground_state": {"method": "r²SCAN+rVV10", "program": "dft", "energy_above_hull_meV_per_atom": 85, "magnetic_order": "none"}, "notes_on_the_results": {"notes": ["Without the coupling, neither edge is a threefold level that lies clear of the other bands, so no split-off energy is given.", "Spins at the valence edge: the band's two branches lie 1.8 meV apart. The edge lies 0.012 Å⁻¹ from the zone-boundary point k = (0.5, 0.5, −0.5), where time reversal makes them meet, and under 1 meV higher than the band there. Near that point they part by 2αk, with a linear coefficient α of 0.08 eV Å along [3 −3 2], 0.07 roughly along [3 2 0], and next to nothing at right angles to both. The spins mix Rashba's pattern with Dresselhaus's. Their component along any one axis makes up at most 58% of their squared length, with each direction of k weighted by its splitting squared. Rashba's pattern makes up 73% of the spins' squared length, with the same weights.", "Spins at the conduction edge: the band's two branches lie within 1 meV of each other. Near the zone-boundary point k = (0.5, 0.5, −0.5) they part by 2αk, with a linear coefficient α of 0.07 eV Å roughly along [2 1 3], under 0.05 roughly along [0 3 1], and next to nothing at right angles to both. The spins mix Rashba's pattern with a radial one. Their component along any one axis makes up at most 86% of their squared length, with each direction of k weighted by its splitting squared. Rashba's pattern makes up 39% of the spins' squared length, with the same weights."]}, "run_times": {"this_property": ["r²SCAN single point (8 atoms, 4×4×4 k-mesh): 12 s on 4 vCPUs (AMD EPYC).", "r²SCAN single point (8 atoms, 6×6×6 k-mesh): 12 s on 16 vCPUs (AMD EPYC).", "r²SCAN single point with band energies (8 atoms, 4×4×4 k-mesh, bands at 196 k-points): 18 s on 16 vCPUs (AMD EPYC).", "r²SCAN single point with band energies (8 atoms, 4×4×4 k-mesh, bands at 30 k-points): 29 s on 4 vCPUs (Intel Xeon).", "r²SCAN+SOC single point with band energies (8 atoms, 4×4×4 k-mesh, with a search for the band edges over many further k-points): 43 s on 16 vCPUs (AMD EPYC).", "Together these used 22 vCPU-minutes."]}}